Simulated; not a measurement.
{"material": "amorphous SiO₂/largely crystalline HfO₂ with an oxide layer of 50% Sr and 50% V", "family": "dipole layers between amorphous silica and largely crystalline hafnia", "design": {"dopant": "V", "codopant": "Sr", "share": 50}, "added_cations_1e14_per_cm2": {"Sr": 3.63, "V": 3.63}, "method": "Learned potentials made this structure. NEP89 quenched the two films, and PET-MAD relaxed them, and then, with every mass set to 25 u, melted the middle of the stack at 5000 K, held it at 3200 K for 4.5 ps, cooled it to 1400 K in 9 ps and then to 100 K, and relaxed it. r²SCAN at 500 eV (PAW, Γ point, dipole correction) then relaxed it for up to 12 steps, towards 0.12 eV/Å. Atoms tagged 0 stayed where the potentials put them, and those tagged 2 moved as one body. The undoped stacks' and crystalline oxides' values were calculated beforehand in the DFT code, with the same PAW files. A threshold shift is the vacuum step of a blank, which is the same stack with a layer of HfO₂, less this stack's.", "check_against_measurements": "This method missed its check: for six elements, differences between mean shifts were 0.32 V off, where 0.25 was allowed and predicting no change gives 0.44. That supports a large change's direction, and not its size. The other quantities are unchecked. Measured with Sr alone, in other stacks: the most negative of five caps of unknown dose (Kirsch et al., Applied Physics Letters, 2008), whose shifts were 0.25 to 0.6 V in size (Sivasubramani et al., VLSI Symposium 2007). No measured shift was compared for V.", "limits": "There is no silicon channel, gate metal or fixed charge, and the layer was put at the interface by hand. The potentials have no explicit long-range electrostatics. PET-MAD's energies favour large dipoles more than r²SCAN's do, so it probably exaggerates differences between layers. The slab's free faces can set its gap. The melt's height is fixed by an assumed volume for each oxide, which the added thickness mostly repeats.", "note": "This is one small glass. Its step scatters from glass to glass by 0.6 to 1.2 V, depending on the layer, so only the mean of many is a prediction. A state's shares are as the DFT code divides it among the atoms, and another division would give other shares.", "zero_of_the_shifts": "The blank only adds HfO₂ to HfO₂, which should shift nothing, yet its vacuum step lies 0.26 ± 0.05 V from that of the stack with no layer, for an unknown cause. So the zero of these shifts is unsure by about that much, and those from the blank were mostly more negative than the measured ones.", "threshold_shift_of_all_cells_V": {"mean": -0.648, "standard_error": 0.08, "cells": 126, "mean_from_the_stack_with_no_layer": -0.387}, "r2SCAN": {"vacuum_step_hafnia_less_silica_eV": -2.046, "slab_gap_eV": 2.34, "highest_filled_state_shares": {"O": 0.94, "Si": 0.04, "Hf": 0.0, "V": 0.0, "Sr": 0.01}, "lowest_empty_state_shares": {"O": 0.25, "Si": 0.0, "Hf": 0.04, "V": 0.7, "Sr": 0.0}, "threshold_shift_V": 0.707, "largest_force_left_eV_per_angstrom": 0.098, "dopants": {"Sr": {"effective_coordination_number": 5.02, "oxygen_bond_angstrom": 2.541, "share_of_its_oxygens_on_Si": 0.29, "share_of_its_oxygens_on_Hf": 0.48}, "V": {"effective_coordination_number": 3.97, "oxygen_bond_angstrom": 1.734, "share_of_its_oxygens_on_Si": 0.25, "share_of_its_oxygens_on_Hf": 0.38}}, "Si_O_Si_bridges": 42, "oxygens_on_one_Si": 12, "O_O_bonds": 0}, "structure_from_the_learned_potentials": {"cell_angstrom": [10.5, 10.5, 30.0], "elements": "O Si O O O O Si O O O Si O O O Si O O Si O Si O Si O O O Si O Si Si O Si Si O O O O Si O O O O O Si O O O O O Si Si Si Si O O O O O O O O Si O O Si Si Si O O Si O Si O Hf O O O Hf Hf Hf O O O Hf Hf O O O Hf Hf O O Hf O O O O Hf O O Hf Hf Hf O O O O O O Hf O Hf O O O O O Hf O Hf Hf O Hf O Hf O O O O O O Hf O Hf O O O O O Hf Hf O O O O V O O V Sr Sr O V O V O O O Sr O O O O O O O Sr", "tags": "1010111101100101101110101000101111011100001000010010101001000001011011002222222111221221121211111221122211222111212121212121212122112212121112111111111111111111111111", "positions_angstrom": [[7.051, 1.379, 11.474], [9.276, 6.598, 9.046], [10.09, 0.356, 12.931], [2.996, 5.014, 5.329], [7.141, 5.091, 12.185], [1.74, 6.401, 12.939], [8.533, 2.724, 18.231], [9.261, 2.883, 13.336], [1.563, 6.036, 7.06], [8.538, 6.49, 10.479], [10.466, 1.952, 12.934], [9.256, 2.443, 7.614], [2.486, 1.594, 9.054], [8.233, 8.865, 12.476], [8.118, 1.306, 7.503], [9.149, 10.392, 10.572], [2.252, 9.427, 14.466], [5.619, 5.34, 8.6], [2.124, 10.478, 11.283], [3.138, 0.518, 10.138], [9.542, 6.07, 12.898], [3.418, 9.474, 7.583], [1.521, 2.714, 20.805], [8.483, 7.932, 8.528], [6.085, 7.416, 11.844], [4.455, 5.193, 6.032], [5.246, 6.572, 5.67], [1.819, 4.564, 6.397], [6.726, 8.886, 11.869], [4.248, 5.209, 7.69], [1.989, 3.291, 14.587], [0.612, 3.693, 10.543], [0.167, 7.541, 14.763], [9.645, 4.329, 10.92], [0.328, 7.123, 8.993], [0.192, 8.429, 12.187], [9.585, 9.654, 12.0], [1.881, 4.687, 10.937], [0.644, 3.569, 8.901], [4.739, 2.2, 7.746], [10.146, 8.079, 6.618], [4.772, 8.794, 7.007], [0.257, 7.13, 13.208], [6.522, 4.073, 8.081], [7.016, 1.912, 6.469], [3.622, 9.763, 9.186], [6.17, 6.789, 8.128], [6.726, 9.54, 10.375], [5.922, 2.996, 6.99], [5.887, 7.631, 6.755], [7.602, 0.427, 10.278], [8.675, 8.676, 7.102], [1.185, 1.995, 14.051], [8.685, 10.321, 7.151], [0.652, 2.376, 11.47], [0.257, 4.085, 6.294], [2.465, 3.141, 6.918], [5.313, 2.757, 16.977], [2.119, 8.528, 7.436], [7.323, 1.287, 8.917], [10.026, 3.853, 7.747], [3.101, 0.407, 6.85], [5.366, 3.873, 5.73], [5.726, 5.873, 11.652], [0.922, 7.451, 7.499], [8.722, 5.414, 11.671], [5.737, 2.165, 13.586], [9.201, 5.213, 8.147], [2.635, 5.167, 12.288], [5.475, 5.316, 10.174], [3.167, 1.871, 7.598], [7.318, 8.254, 6.265], [9.516, 2.404, 23.141], [8.161, 9.408, 24.602], [2.91, 5.904, 24.612], [8.161, 5.903, 24.603], [9.529, 5.903, 23.134], [6.859, 4.151, 24.241], [9.528, 9.405, 23.133], [0.73, 2.659, 17.522], [0.912, 10.394, 19.918], [8.308, 9.17, 16.084], [1.614, 7.653, 24.241], [6.866, 7.654, 24.233], [9.366, 2.367, 21.06], [8.102, 0.668, 22.651], [5.711, 2.406, 24.669], [8.242, 0.723, 20.475], [5.321, 6.125, 19.282], [2.852, 4.146, 22.66], [5.1, 4.802, 15.07], [1.606, 0.656, 24.249], [4.08, 5.805, 20.975], [3.766, 9.653, 20.762], [8.972, 7.515, 18.508], [9.345, 4.001, 18.919], [2.497, 0.832, 20.607], [0.458, 2.404, 24.671], [5.381, 4.151, 22.857], [3.122, 4.055, 20.5], [10.45, 4.064, 20.566], [4.276, 5.904, 23.139], [0.133, 4.151, 22.858], [5.721, 5.909, 24.661], [7.94, 6.609, 16.033], [5.689, 8.343, 15.159], [2.865, 7.656, 22.657], [5.38, 0.658, 22.857], [4.264, 2.405, 23.148], [0.576, 9.49, 17.16], [5.192, 9.253, 19.288], [9.701, 5.953, 21.024], [5.722, 9.402, 24.663], [0.999, 4.431, 15.191], [5.391, 7.656, 22.845], [6.337, 8.207, 17.773], [6.859, 0.657, 24.24], [7.341, 5.725, 19.55], [4.276, 9.406, 23.141], [9.922, 7.999, 16.561], [2.902, 2.407, 24.63], [8.269, 7.446, 20.392], [8.103, 4.145, 22.652], [5.238, 1.98, 18.907], [0.469, 5.907, 24.665], [5.94, 5.405, 17.426], [2.91, 9.407, 24.613], [6.352, 0.314, 20.146], [0.132, 0.658, 22.858], [2.851, 0.668, 22.662], [0.808, 0.731, 18.102], [6.297, 7.846, 20.304], [1.608, 4.151, 24.248], [8.153, 2.406, 24.62], [3.037, 2.947, 15.772], [0.143, 7.655, 22.848], [4.432, 1.236, 10.875], [8.116, 7.656, 22.648], [8.259, 5.544, 17.75], [1.262, 4.51, 17.13], [4.021, 7.606, 18.862], [0.468, 9.401, 24.664], [4.173, 2.249, 20.872], [4.501, 4.068, 19.066], [2.76, 9.82, 12.904], [3.674, 8.528, 12.532], [2.788, 1.226, 18.661], [4.652, 4.381, 16.579], [4.298, 0.869, 15.616], [3.527, 7.256, 14.67], [3.168, 5.32, 16.937], [6.949, 8.107, 16.209], [7.195, 2.472, 19.141], [5.478, 1.079, 12.359], [4.225, 5.677, 12.301], [5.953, 9.936, 12.837], [1.55, 4.969, 19.542], [2.078, 7.662, 20.3], [8.187, 3.538, 16.874], [5.083, 0.237, 17.921], [10.314, 5.919, 17.176], [3.833, 0.634, 13.276], [8.962, 9.389, 20.87], [2.744, 3.949, 13.311], [9.229, 1.243, 18.514], [7.466, 3.701, 14.455]]}, "structure_after_r2SCAN": {"cell_angstrom": [10.5, 10.5, 30.0], "elements": "O Si O O O O Si O O O Si O O O Si O O Si O Si O Si O O O Si O Si Si O Si Si O O O O Si O O O O O Si O O O O O Si Si Si Si O O O O O O O O Si O O Si Si Si O O Si O Si O Hf O O O Hf Hf Hf O O O Hf Hf O O O Hf Hf O O Hf O O O O Hf O O Hf Hf Hf O O O O O O Hf O Hf O O O O O Hf O Hf Hf O Hf O Hf O O O O O O Hf O Hf O O O O O Hf Hf O O O O V O O V Sr Sr O V O V O O O Sr O O O O O O O Sr", "tags": "1010111101100101101110101000101111011100001000010010101001000001011011002222222111221221121211111221122211222111212121212121212122112212121112111111111111111111111111", "positions_angstrom": [[6.986, 1.318, 11.477], [9.276, 6.598, 9.046], [10.052, 0.285, 12.896], [2.996, 5.014, 5.329], [7.065, 5.074, 12.153], [1.65, 6.374, 12.946], [8.178, 2.694, 18.137], [9.127, 2.794, 13.283], [1.563, 6.036, 7.06], [8.517, 6.479, 10.466], [10.357, 1.896, 12.891], [9.256, 2.443, 7.614], [2.486, 1.594, 9.054], [8.145, 8.839, 12.444], [8.118, 1.306, 7.503], [9.092, 10.353, 10.546], [2.158, 9.487, 14.515], [5.619, 5.34, 8.6], [2.067, 10.448, 11.236], [3.098, 0.503, 10.123], [9.46, 6.016, 12.877], [3.418, 9.474, 7.583], [1.127, 2.692, 20.731], [8.483, 7.932, 8.528], [5.996, 7.394, 11.81], [4.455, 5.193, 6.032], [5.246, 6.572, 5.67], [1.819, 4.564, 6.397], [6.643, 8.858, 11.817], [4.248, 5.209, 7.69], [1.781, 3.315, 14.544], [0.545, 3.666, 10.536], [0.043, 7.515, 14.729], [9.562, 4.278, 10.891], [0.328, 7.123, 8.993], [0.108, 8.37, 12.156], [9.509, 9.601, 11.964], [1.792, 4.673, 10.943], [0.644, 3.569, 8.901], [4.739, 2.2, 7.746], [10.146, 8.079, 6.618], [4.772, 8.794, 7.007], [0.159, 7.079, 13.182], [6.522, 4.073, 8.081], [7.016, 1.912, 6.469], [3.622, 9.763, 9.186], [6.17, 6.789, 8.128], [6.67, 9.514, 10.325], [5.922, 2.996, 6.99], [5.887, 7.631, 6.755], [7.552, 0.399, 10.26], [8.675, 8.676, 7.102], [1.063, 1.968, 14.024], [8.685, 10.321, 7.151], [0.57, 2.337, 11.447], [0.257, 4.085, 6.294], [2.465, 3.141, 6.918], [5.006, 2.743, 16.943], [2.119, 8.528, 7.436], [7.323, 1.287, 8.917], [10.026, 3.853, 7.747], [3.101, 0.407, 6.85], [5.366, 3.873, 5.73], [5.64, 5.852, 11.636], [0.922, 7.451, 7.499], [8.649, 5.376, 11.635], [5.585, 2.129, 13.58], [9.201, 5.213, 8.147], [2.556, 5.154, 12.283], [5.415, 5.29, 10.162], [3.167, 1.871, 7.598], [7.318, 8.254, 6.265], [9.078, 2.384, 23.051], [7.723, 9.388, 24.511], [2.472, 5.884, 24.521], [7.723, 5.883, 24.513], [9.091, 5.883, 23.044], [6.421, 4.131, 24.15], [9.091, 9.385, 23.042], [0.362, 2.645, 17.388], [0.501, 10.4, 19.824], [8.113, 9.185, 15.951], [1.176, 7.634, 24.151], [6.428, 7.634, 24.142], [8.964, 2.355, 20.971], [7.664, 0.648, 22.561], [5.273, 2.386, 24.579], [7.864, 0.71, 20.381], [4.968, 6.078, 19.234], [2.415, 4.126, 22.57], [4.85, 4.778, 15.031], [1.168, 0.636, 24.158], [3.662, 5.79, 20.89], [3.357, 9.618, 20.655], [8.656, 7.464, 18.44], [8.968, 3.97, 18.844], [2.092, 0.81, 20.514], [0.02, 2.384, 24.58], [4.944, 4.132, 22.766], [2.73, 4.028, 20.41], [10.062, 4.04, 20.483], [3.838, 5.884, 23.048], [-0.305, 4.132, 22.768], [5.283, 5.889, 24.571], [7.632, 6.644, 15.991], [5.446, 8.393, 15.083], [2.427, 7.636, 22.567], [4.942, 0.638, 22.766], [3.826, 2.385, 23.058], [0.296, 9.401, 17.132], [4.835, 9.234, 19.204], [9.311, 5.926, 20.942], [5.284, 9.383, 24.572], [0.746, 4.433, 15.092], [4.953, 7.636, 22.754], [6.1, 8.397, 17.682], [6.421, 0.637, 24.15], [6.989, 5.701, 19.487], [3.838, 9.386, 23.05], [9.649, 7.937, 16.472], [2.464, 2.387, 24.539], [7.911, 7.426, 20.301], [7.665, 4.125, 22.562], [4.882, 1.957, 18.841], [0.031, 5.888, 24.575], [5.603, 5.429, 17.385], [2.472, 9.387, 24.522], [5.968, 0.307, 20.062], [-0.306, 0.638, 22.767], [2.413, 0.648, 22.572], [0.445, 0.703, 17.99], [5.935, 7.82, 20.202], [1.17, 4.131, 24.157], [7.715, 2.386, 24.53], [2.781, 3.0, 15.781], [-0.295, 7.635, 22.758], [4.368, 1.249, 10.873], [7.678, 7.636, 22.557], [7.902, 5.526, 17.682], [0.948, 4.49, 17.047], [3.712, 7.568, 18.731], [0.03, 9.381, 24.574], [3.77, 2.228, 20.798], [4.122, 4.041, 18.992], [2.62, 9.781, 12.893], [3.503, 8.454, 12.574], [2.379, 1.236, 18.581], [4.33, 4.35, 16.509], [3.944, 0.846, 15.557], [3.287, 7.258, 14.764], [2.859, 5.343, 16.848], [6.707, 8.187, 16.128], [6.845, 2.444, 19.055], [5.397, 1.048, 12.333], [4.144, 5.632, 12.282], [5.835, 9.882, 12.778], [1.174, 4.935, 19.432], [1.731, 7.633, 20.162], [7.841, 3.52, 16.787], [4.648, 0.229, 17.863], [9.991, 5.872, 17.083], [3.739, 0.55, 13.201], [8.572, 9.376, 20.786], [2.618, 3.934, 13.309], [8.869, 1.212, 18.413], [7.306, 3.644, 14.361]]}, "run_times": ["melt and quench of 2 cells with the learned potential PET-MAD, 64 runs (166 atoms): 2,007 to 5,670 s each on 4 vCPUs (AMD EPYC, Intel Xeon).", "r²SCAN relaxation, 128 runs (166 atoms): 115 to 1,144 s each on 16 vCPUs (AMD EPYC, Intel Xeon).", "HSE06 single point, 4 runs (166 atoms): 723 to 1,045 s each on 16 vCPUs (AMD EPYC, Intel Xeon)."]}